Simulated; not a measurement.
{"property": "core-level binding energies and their shifts (XPS)", "surface": "amorphous HfO₂ with 6.7 OH per nm²", "species": "WCl6 (tungsten hexachloride), adsorbed whole. Its W is bonded to 1 O of the surface; 1 of its Cl is bonded to 1 Hf of the surface. It accepts 3 hydrogen bonds. Within the slab 1 O–H bond opened and 1 O–H bond formed.", "structure_from": "r²SCAN+rVV10 in our DFT code relaxed it, after a search with a learned potential. It's a structure in which the adsorbate stays whole, but not the lowest. In that functional it lies at -1.36 eV from the clean slab and the free adsorbate.", "series": ["Core levels after adsorption of compounds of W on amorphous HfO₂ with 6.7 OH per nm², changing the ligands", "Core levels after adsorption of WCl6 on hydroxylated amorphous oxides, changing the oxide"], "slab": "The slab was cut from a glass that the learned potential PET-MAD-S 1.6 quenched from the melt, and that r²SCAN+rVV10 relaxed to zero stress. Its lower part is held, and carries three split water molecules. That potential placed the water, and annealed the slab, and r²SCAN+rVV10 then chose among several forms. Here its cell has 63 O, 28 Hf, 14 H, W and 6 Cl in all, on 1.19 nm², which makes 0.84 of the added species per nm². This is one patch of 1.2 nm² of one glass, whose sites differ from each other and from other patches'.", "definition": "A binding energy is the energy that takes one electron out of that atom's core shell, with the other electrons relaxed and the nuclei held, as in the main line of an X-ray photoelectron spectrum (XPS). It counts from the clean face's vacuum level, with the substrate's own lines held where they are on the clean face, as spectra are aligned in practice. A measured spectrum counts from the sample's Fermi level, and so lies several eV lower, so it's the distances between the lines here, the substrate's included, that compare with one. A shift is this line less the other, so that a positive one is a higher binding energy. Its initial-state part is the change in the depth of the shell's Kohn–Sham level without a hole, and its final-state part is the rest, which is negative where the hole is better screened. Satellites, multiplets and vibrations are left out.", "method": "Plane-wave PAW DFT in VASP 6.6.1, in r²SCAN, HSE06 and PBEsol, all on that one structure, with a cutoff of 450 eV, real-space projectors, Gaussian smearing of 0.05 eV, the Γ point, and the Coulomb kernel cut off across the vacuum. The PAW files are O, Hf_sv_GW, H, W_sv_GW and Cl_GW. Each energy is the difference of two self-consistent total energies, with and without the hole (ΔSCF). The hole is spherical and has no spin, and the rest of the core is frozen. The runs have no spin. The electron leaves the slab. Our own classical correction turns the thin slab, with a hole in every cell, into a thick solid with one hole. It treats the hole as a charge in a layered dielectric (after Komsa and Pasquarello, Phys. Rev. Lett. 110, 095505, 2013), whose permittivity is the slab's own answer to a field in r²SCAN. With a hole the bands' fillings are held, with few or no empty bands, so VASP's warnings of too few bands and of their order are expected. The energy is minimised until a step gains under 3 meV, or for at most 16 steps (twice, if those still gain over 30), in PBEsol from the ground state's orbitals, and then in each other functional from the last one's. That aims at the state which grows out of the ground state, though where the hole pulls an empty level down, electrons can drift into it. Charges are Bader's, from critic2, and count the hole's own. They're only a rough guide to a shift, since a hole makes its atom's basin swell, and the border between two atoms of one element moves easily. So a species' gain of Bader electrons overstates what the hole draws from the slab, most of all where its atom is bonded to the surface. A bond here is a distance within about 0.4 Å of the sum of two covalent radii.", "scale": "The calculation gives only differences, so each functional is made to match one measured line of each element, which no shift depends on: W 4f7/2 at 31.4 eV from the Fermi level in tungsten (as given by the X-Ray Data Booklet), with HSE06 made to match r²SCAN on a smaller cell of it; Cl 2p3/2 at 207.39 eV in HCl gas (as given by Beach, 1985); Hf 4f7/2 at 14.2 eV from the Fermi level in hafnium (as given by the X-Ray Data Booklet), with HSE06 made to match r²SCAN on HfCl4 gas instead; O 1s at 539.9 eV in H2O gas (as given by Ozaki et al., 2016). ", "known_errors": "Our lab check was on OH, water and small molecules on oxides, half of them on TiO₂. r²SCAN missed 14 measured shifts between two lines of one element in one sample by 0.30 eV on average, or 11% of their mean size (HSE06 by 0.31 eV and PBEsol by 0.29 eV), and by 1.1 at most, and had the right sign in 14 of the 14 of 0.2 eV or more. It missed 4 distances between lines of unlike elements by 0.34 eV on average, or 0.16% (HSE06 by 0.26 eV and PBEsol by 0.53 eV), and by 0.5 at most. That met our own marks. It had no case like this one, with such a species on this sort of substrate, so these values' errors may be larger. A transition metal's own line in a compound is less sure: r²SCAN missed 6 measured shifts of Ti, Cr, Fe and Co between gases by 0.45 eV on average, or 18% (HSE06 by 0.30 eV). The scale of W and Hf is set in a metallic crystal, and carries over to other materials less well. On such scales r²SCAN's binding energies of gases were off from measurements by -0.1 to +0.1 eV for Sn, -1.2 to -0.3 eV for Ti, -1.1 to -0.3 eV for Cr, +0.3 to +0.4 eV for Fe and +0.2 to +0.9 eV for Co (at most 0.3%), and no other element was tested. A distance between such a line and another element's has that error too, and shifts between like compounds should be surer. On the molecules by which we chose the PAW files, r²SCAN's shifts differed on average from those of all-electron PySCF, whose whole core relaxes, by 0.07 eV for W (1%; 4 molecules; 0.03 eV in the final-state part alone), 0.09 eV for Cl (3%; 7 molecules; 0.03 eV in the final-state part alone), 0.04 eV for Hf (2%; 3 molecules; 0.25 eV in the final-state part alone) and 0.03 eV for O (2%; 8 molecules; 0.05 eV in the final-state part alone). In tests on a few insulators and semiconductors, a line moved by 0.03 eV on average and 0.16 at most with the holes twice as far apart, at the same coverage (21 holes, in PBEsol); by 0.03 eV on average and 0.10 at most with a thicker slab (9 holes, in PBEsol); by 0.01 eV on average and 0.08 at most with a finer k-mesh (15 holes, in PBEsol); by 0.03 eV on average and 0.13 at most with a cutoff of 600 eV and exact projectors (9 holes, in r²SCAN). Between our thin slabs of one compound, the distance of the substrate's own lines from each other varies by up to about 0.4 eV (0.7 in SrTiO₃). No shift of a surface species from a free molecule was checked against measurements, and such a one also has the error of the face's vacuum level. The lines are for this coverage, and include the field of the species in the other cells. In three PBEsol tests outside metals, a quarter of the coverage moved a line by 0.14 to 0.37 eV, or 14 to 27% of the species' change to the vacuum level. A line also depends on its structure: bonds 0.02 Å shorter moved one molecule's Hf 4f by 0.22 eV.", "substrate": {"about": "Its own lines are of a hole on one atom near the clean slab's middle, which is only 6 Å under its outermost atoms, moved by their initial-state shifts to the mean of that element's atoms there.", "binding_energy_eV": {"Hf 4f7/2": {"r²SCAN": 20.53, "HSE06": 20.5, "PBEsol": 20.19}, "O 1s": {"r²SCAN": 534.35, "HSE06": 534.35, "PBEsol": 534.51}}, "standard_deviation_of_those_atoms'_levels_in_r²SCAN_eV": {"Hf": 0.2, "O": 0.3}, "electronic_permittivity_in_the_slab's_middle_in_r²SCAN": 4.4, "change_of_the_vacuum_level_from_the_clean_face's_in_r²SCAN_eV": 1.59}, "lines": [{"line": "W 4f7/2", "atom": "W1", "which_is": "W in WCl6, bonded to 6 Cl, and to O of the surface", "atoms_like_it_with_itself": 1, "bond_lengths_ang": {"Cl": [2.31, 2.41, 2.46, 2.47, 2.48, 2.53], "surface O": [1.78]}, "height_over_the_clean_face's_outermost_heavy_atom_ang": 0.5, "doubt": "Its energy was slow to settle, probably as electrons drifted into a level that the hole pulls down. So every functional's value may include some or all of that transfer, and a measured line may be split, or lie higher. ", "binding_energy_eV": {"r²SCAN": 40.03, "HSE06": 40.34, "PBEsol": 39.53}, "shifts": [{"from": "free WCl6's W bonded to 6 Cl", "eV": {"r²SCAN": -3.13, "HSE06": -3.21, "PBEsol": -3.1}, "initial-state_part_in_r²SCAN_eV": -1.95, "final-state_part_in_r²SCAN_eV": -1.18}], "in_r²SCAN": {"bader_charge_without_and_with_the_hole_e": [2.58, 2.22], "species'_gain_of_bader_electrons_with_the_hole": 0.37, "correction_for_the_hole's_images_already_included_eV": 2.94}}, {"line": "Cl 2p3/2", "atom": "Cl2", "which_is": "Cl in WCl6, bonded to W, and to Hf of the surface", "atoms_like_it_with_itself": 1, "bond_lengths_ang": {"W": [2.48], "surface Hf": [2.98]}, "height_over_the_clean_face's_outermost_heavy_atom_ang": -0.7, "binding_energy_eV": {"r²SCAN": 202.45, "HSE06": 202.49, "PBEsol": 202.5}, "shifts": [{"from": "free WCl6's Cl bonded to W", "eV": {"r²SCAN": -3.24, "HSE06": -3.24, "PBEsol": -3.19}, "initial-state_part_in_r²SCAN_eV": -2.29, "final-state_part_in_r²SCAN_eV": -0.95}], "in_r²SCAN": {"bader_charge_without_and_with_the_hole_e": [-0.53, 0.04], "species'_gain_of_bader_electrons_with_the_hole": 0.16, "correction_for_the_hole's_images_already_included_eV": 2.87}}, {"line": "Cl 2p3/2", "atom": "Cl3", "which_is": "Cl in WCl6, bonded to W", "atoms_like_it_with_itself": 5, "bond_lengths_ang": {"W": [2.53]}, "hydrogen_bonds": ["accepted from O, 1.97 Å from the H"], "height_over_the_clean_face's_outermost_heavy_atom_ang": 1.1, "binding_energy_eV": {"r²SCAN": 202.65, "HSE06": 202.7, "PBEsol": 202.69}, "shifts": [{"from": "free WCl6's Cl bonded to W", "eV": {"r²SCAN": -3.04, "HSE06": -3.04, "PBEsol": -2.99}, "initial-state_part_in_r²SCAN_eV": -2.32, "final-state_part_in_r²SCAN_eV": -0.72}], "in_r²SCAN": {"bader_charge_without_and_with_the_hole_e": [-0.56, 0.05], "species'_gain_of_bader_electrons_with_the_hole": 0.18, "range_of_the_like_atoms'_initial-state_shifts_from_this_one_eV": [-0.11, 0.2], "correction_for_the_hole's_images_already_included_eV": 3.0}}, {"line": "Hf 4f7/2", "atom": "Hf4", "which_is": "surface Hf bonded to 7 O, and to Cl of the species", "atoms_like_it_with_itself": 1, "bond_lengths_ang": {"O": "2.05 to 2.41", "species Cl": [2.98]}, "height_over_the_clean_face's_outermost_heavy_atom_ang": -3.6, "binding_energy_eV": {"r²SCAN": 20.96, "HSE06": 20.96, "PBEsol": 20.56}, "shifts": [{"from": "the substrate's own line", "eV": {"r²SCAN": 0.43, "HSE06": 0.46, "PBEsol": 0.37}, "initial-state_part_in_r²SCAN_eV": 0.53, "final-state_part_in_r²SCAN_eV": -0.1}], "in_r²SCAN": {"bader_charge_without_and_with_the_hole_e": [2.65, 2.77], "correction_for_the_hole's_images_already_included_eV": 2.58}}, {"line": "O 1s", "atom": "O5", "which_is": "surface O bonded to Hf, and to W of the species", "atoms_like_it_with_itself": 1, "bond_lengths_ang": {"Hf": [2.13], "species W": [1.78]}, "height_over_the_clean_face's_outermost_heavy_atom_ang": -1.1, "binding_energy_eV": {"r²SCAN": 535.49, "HSE06": 535.53, "PBEsol": 535.53}, "shifts": [{"from": "the substrate's own line", "eV": {"r²SCAN": 1.14, "HSE06": 1.18, "PBEsol": 1.02}, "initial-state_part_in_r²SCAN_eV": 1.6, "final-state_part_in_r²SCAN_eV": -0.46}], "in_r²SCAN": {"bader_charge_without_and_with_the_hole_e": [-1.01, -0.68], "correction_for_the_hole's_images_already_included_eV": 2.91}}, {"line": "O 1s", "atom": "O6", "which_is": "surface O bonded to 2 H and Hf", "atoms_like_it_with_itself": 1, "bond_lengths_ang": {"H": [0.99, 1.0], "Hf": [2.16]}, "hydrogen_bonds": ["donated to Cl, 2.06 Å from the H", "donated to Cl, 1.97 Å from the H"], "height_over_the_clean_face's_outermost_heavy_atom_ang": 0.2, "binding_energy_eV": {"r²SCAN": 537.71, "HSE06": 537.76, "PBEsol": 537.58}, "shifts": [{"from": "the substrate's own line", "eV": {"r²SCAN": 3.36, "HSE06": 3.41, "PBEsol": 3.07}, "initial-state_part_in_r²SCAN_eV": 1.88, "final-state_part_in_r²SCAN_eV": 1.48}], "in_r²SCAN": {"bader_charge_without_and_with_the_hole_e": [-1.34, -0.87], "correction_for_the_hole's_images_already_included_eV": 2.91}}], "agreement_of_the_functionals": {"shifts_whose_sign_they_agree_on": 6, "shifts_whose_sign_they_disagree_on": 0, "their_mean_span": "0.14 eV, or 6% of the shifts' mean size"}, "clean_face's_top_atoms'_binding_energies_in_r²SCAN_eV": ["O bonded to H and 2 Hf, 2.6 Å deep: 535.39", "O bonded to H and 2 Hf, 1.3 Å deep: 536.52", "Hf bonded to 6 O, 3.3 Å deep: 20.79", "O bonded to H and Hf, 1.5 Å deep: 535.20", "Hf bonded to 7 O, 3.3 Å deep: 20.74", "O bonded to 3 Hf, 3.4 Å deep: 534.43", "O bonded to 4 Hf, 3.5 Å deep: 533.94", "O bonded to 4 Hf, 3.2 Å deep: 534.44"], "structure": {"about": "In Å, with z along the outward normal. The atoms with lines are numbered, and the rest of the species and the slab's nearest atoms follow.", "cell_ang": [[11.045, 0.0, 0.0], [-0.301, 10.819, 0.0], [0.0, 0.0, 26.0]], "atoms": ["W1 0.00 0.00 0.00", "Cl2 1.70 1.39 -1.14", "Cl3 -0.65 -2.38 0.59", "Hf4 2.01 1.26 -4.10", "O5 -0.81 -0.18 -1.57", "O6 -3.44 -2.12 -0.25", "Cl 1.83 -1.46 -0.58", "Cl -0.61 2.37 0.27", "Cl 1.01 0.20 2.07", "Cl -2.19 0.13 1.13", "H -3.37 -1.18 0.05", "H -2.57 -2.44 0.11", "O 1.32 -0.57 -3.47", "O 1.42 3.17 -3.63", "H -1.73 3.00 -1.38", "Hf -0.68 -0.75 -3.63", "O 3.31 2.54 -5.23", "O 3.93 1.26 -3.13", "Hf -4.04 -2.73 -2.23", "O 1.24 0.75 -6.12", "O -0.31 1.35 -4.02", "O 3.31 -0.52 -5.07", "H 5.64 -0.56 -0.94", "O 5.85 -0.94 -1.80", "H -2.27 -4.40 -0.81", "O -2.99 -4.47 -1.44", "O -2.34 -1.91 -3.09", "O -1.90 3.55 -2.17", "O -5.82 -3.81 -1.73", "O 3.65 -2.35 -3.20", "H -6.50 -3.33 -1.25", "Hf 4.82 -0.57 -3.63", "Hf 2.29 4.52 -5.00", "Hf 5.13 2.72 -4.22"]}, "run_times": ["the ground state of a slab in VASP, in PBEsol and then r²SCAN and then HSE06, with its answer to a field (112 atoms): 2,561 s on 16 vCPUs (AMD EPYC).", "a core hole of a slab in VASP, in PBEsol and then r²SCAN and then HSE06, 6 runs (112 atoms): 1,553 to 1,782 s each on 16 vCPUs (AMD EPYC, Intel Xeon)."]}